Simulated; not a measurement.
{"material": "amorphous Sn₅₅Si₂₈In₁₇ oxide", "nominal_atomic_percent": {"In": 5.83, "O": 65.69, "Si": 9.61, "Sn": 18.87}, "how_its_cells_were_made": "The learned potential PET-MAD-S 1.6 cooled 6 melts of about 101 atoms (starting temperature 3200 to 3900 K) at 71 to 87 K/ps, with its pressure corrected to DFT's, to 45% of their starting temperature, and then to 300 K in a few ps. VASP, in r²SCAN+rVV10 without spin, then relaxed each glass's atoms and volume at 0 K. Springs kept the hot anions from pairing. So fast a quench leaves more disorder than a real glass has, and the composition may really crystallise or unmix.", "cells": 6, "density": {"method": "The volume that VASP's r²SCAN+rVV10 gave after the learned potential's quench.", "known_error": "It was 4% from the measured density (root mean square) in 45 oxide glasses and dense films.", "g_per_cm3": 5.43}, "thermal_conductivity": {"method": "Calculated by the harmonic theory of Allen and Feldman, in r²SCAN+rVV10 without spin, by our plane-wave PAW DFT code. That relaxed each cell's atoms again at its volume, to 0.003 eV/Å, and found its force constants by perturbation theory, at 500 eV and Γ. They were interpolated to 4×4×4 wavevectors, with the long-ranged forces of the Born charges. A mode's diffusivity sums its couplings to the others by the heat flux, and we gave that sum's delta function a Gaussian's standard deviation of 1.2 meV, which is four spacings of the lower half of the modes. The modes have Bose–Einstein statistics, and the structure is frozen at every temperature. Anharmonicity, the long free paths of sound waves, any electrons' heat and a film's interfaces are left out.", "known_error": "It usually reads low, and it failed its check on films. For about 55 bulk oxide glasses at room temperature, it gave a median 0.8 of the measured value, and 0.65 to 1.1 for eight in ten. About a quarter of those were measured as diffusivities, which we multiplied by our own heat capacities. For 19 oxide and nitride films the median was 0.8 too, but that range was 0.5 to 1.6, and it predicted the changes between one laboratory's films no better than assuming none. In–Zn and In–Ga–Zn oxides read 0.45 to 0.75, and no oxide of Hf or Zr could be checked. Other temperatures are nearly unchecked, and the cold values can be much lower still, as Si₃N₄'s was at 100 K.", "numerical_tests": "In tests on three to fourteen oxide cells each, other k-points, a higher cutoff or HSE06 moved the value at 300 K by under 2%. Twice the atoms moved Al₂O₃'s by 2%, and SiO₂'s by −1 ± 8%. VASP's force constants, with our own sum, agreed within 3% in two cells.", "cautions": ["Some of these results are doubtful; see the notes after them."], "at_300_k_w_per_m_k": 0.666, "its_standard_error_over_the_cells": 0.02, "by_cell_at_300_k_w_per_m_k": {"1": 0.69, "2": 0.743, "3": 0.684, "4": 0.622, "5": 0.618, "6": 0.642}, "thermal_diffusivity_at_300_k_mm2_per_s": 0.293, "by_temperature_w_per_m_k": {"100 K": 0.378, "150 K": 0.495, "200 K": 0.573, "250 K": 0.628, "300 K": 0.666, "400 K": 0.715, "500 K": 0.743, "600 K": 0.759}, "notes_on_the_results": {"cautions": ["In cell 4, some interpolated modes away from Γ are imaginary, and are left out."]}}, "minimum_thermal_conductivity": {"method": "Cahill and Pohl's formula, for comparison, with the speeds of sound from Voigt's averages of VASP's r²SCAN+rVV10 elastic constants. For those a learned potential proposed how the ions follow a strain.", "known_error": "For about 75 oxides and nitrides, the value at 300 K was a median 1.0 times the measured one, and 0.7 to 1.6 for eight in ten. Such cells' Young's moduli average about a fifth under the measured ones, so the speeds are probably a tenth low.", "longitudinal_and_transverse_speeds_km_per_s": [5.01, 2.68], "at_300_k_w_per_m_k": 0.94, "at_high_temperature_w_per_m_k": 1.1}, "thermodynamics": {"method": "Our harmonic sums over the same r²SCAN+rVV10 modes of our DFT code, at constant volume.", "known_error": "They weren't checked against measurements. They leave out anharmonicity, expansion, the glass transition and the configurational entropy.", "heat_capacity_j_per_g_k": {"100 K": 0.173, "150 K": 0.258, "200 K": 0.325, "250 K": 0.378, "300 K": 0.419, "400 K": 0.474, "500 K": 0.508, "600 K": 0.529}, "vibrational_entropy_at_300_k_j_per_k_and_mole_of_atoms": 18.6, "zero_point_energy_mev_per_atom": 77.5}, "vibrations": {"method": "Our sums over the same harmonic r²SCAN+rVV10 modes and Allen–Feldman diffusivities of our DFT code, with the cells pooled. A participation ratio is 1 where all atoms share a mode's energy equally.", "known_error": "They weren't checked against measurements. In four cells of various glasses, VASP's wavenumbers agreed within about 5 cm⁻¹ (root mean square). So small a cell describes the lowest band poorly, and overstates a localised mode's participation ratio.", "columns": ["per cent of the modes", "their mean diffusivity in mm²/s", "per cent of the conductivity at 300 K", "their mean participation ratio at Γ", "per cent of the infrared intensity at Γ, by the Born charges of every cell"], "by_wavenumber_per_cm": {"0 to 100": [8.7, 0.579, 23.8, 0.24, 1.0], "100 to 200": [17.8, 0.392, 32.1, 0.33, 4.7], "200 to 300": [15.7, 0.281, 18.9, 0.38, 9.7], "300 to 400": [11.8, 0.188, 8.5, 0.3, 9.7], "400 to 500": [11.4, 0.185, 6.9, 0.27, 14.7], "500 to 600": [10.8, 0.181, 5.5, 0.23, 14.8], "600 to 700": [7.8, 0.147, 2.6, 0.16, 9.7], "700 to 800": [5.2, 0.084, 0.8, 0.09, 6.0], "800 to 900": [3.7, 0.059, 0.3, 0.07, 8.2], "900 to 1000": [3.4, 0.084, 0.3, 0.06, 8.3], "1000 to 1100": [3.1, 0.105, 0.3, 0.07, 10.7], "1100 to 1200": [0.7, 0.106, 0.0, 0.03, 2.4], "1200 to 1300": [0.1, 0.013, 0.0, 0.02, 0.2]}}, "dielectric_response": {"method": "Perturbation theory in r²SCAN+rVV10 by our DFT code, on a shifted 2×2×2 mesh, with the ions' part from the harmonic modes at Γ. One soft mode can dominate that part in a cell, so these are medians over every cell.", "known_error": "These weren't themselves checked against measurements. In 356 oxide cells both constants were a median 2% above those of a method in VASP, whose static constant erred by about 25% against measured oxides. That one was 1.6 to 1.8 times too high for five of nine films with much La or Zr, and only 0.4 to 0.6 of the four highest measured constants, those of Nb₂O₅, SrTa₂O₆, LaLuO₃ and a bismuth borate.", "electronic_dielectric_constant": 3.64, "static_dielectric_constant": 12.4, "mean_born_charges_e": {"In": 3.31, "O": -1.92, "Si": 3.4, "Sn": 3.96}}, "run_times": ["r²SCAN+rVV10 relaxation, perturbation theory with a field and Allen–Feldman sums in our DFT code, 6 runs (99 to 102 atoms): 462 to 626 s each on 16 vCPUs (AMD EPYC)."]}